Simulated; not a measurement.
{"formula": "KNaMnO2", "space_group": "Cccm", "property": "magnetic ordering temperature, exchange couplings and magnons", "method": {"name": "r²SCAN linear response, with a classical Monte Carlo", "program": "The DFT code and UppASD 6.0.2"}, "notes": ["The spins are turned slightly, with all the electrons free to relax, and the energy is mapped on E = −Σ J e·e over pairs of unit vectors, so a positive J favours parallel spins.", "The magnons are from linear spin-wave theory without anisotropy.", "The response leaves out the U with which the crystal was relaxed.", "The Curie–Weiss temperature is much rougher than an ordering temperature, and can have the wrong sign where couplings compete.", "A coupling's neighbours are the number of such pairs that an atom of its first site has, on average.", "With the same couplings, quantum spins S would have mean-field and Curie–Weiss temperatures (S + 1)/S times as large as these classical ones.", "The remaining notes are on the crystal's structure and ground state.", "In our tests on oxides of divalent Mn or Ni, the gap in r²SCAN with a U was mostly too narrow, by up to 1.8 eV.", "r²SCAN+U can choose the wrong magnetic order, or give one to a crystal that really has none."], "caution": "Some of these results are doubtful; see the notes after them.", "values": {"neel_temperature_K": 230, "mean_field_temperature_K": 712, "curie_weiss_temperature_K": -712, "model_keeps_the_order": true, "magnon_bandwidth_meV": 72, "fastest_magnon_speed_km_per_s": 26, "slowest_magnon_speed_km_per_s": 3.8, "mean_spins_with_what_they_induce_μB": {"Mn": 4.85}, "chief_couplings": [{"pair": "Mn–Mn", "distance_Å": 2.67, "neighbours": 1, "spins": "opposed", "J_meV": -119.7}, {"pair": "Mn–Mn", "distance_Å": 4.0, "neighbours": 2, "spins": "opposed", "J_meV": -31.6}, {"pair": "Mn–Mn", "distance_Å": 4.89, "neighbours": 1, "spins": "opposed", "J_meV": -0.6}]}, "structure": {"cell": {"a": 9.294, "b": 9.605, "c": 6.939}, "sites": [["K", "4a", 0, 0, 0.25], ["K", "4e", 0.25, 0.25, 0], ["Na", "8g", 0.3512, 0, 0.25], ["Mn", "8l", 0.1076, 0.7323, 0], ["O", "8h", 0, 0.3019, 0.25], ["O", "8l", 0.2216, 0.9152, 0]], "relaxed_in": "r²SCAN+U (U = 1.7 eV on Mn)", "starting_structure": "a calculated one from the Materials Project"}, "ground_state": {"method": "r²SCAN+U", "program": "dft", "energy_above_hull_meV_per_atom": 0, "magnetic_order": "antiferromagnetic"}, "notes_on_the_results": {"notes": ["In this calculation it is an insulator.", "All of one atom's couplings add up to: Mn +184 meV. In such a sum each counts as positive where it favours this order. The model fades them out between 7 and 14 Å, and each sum is of the faded ones, though the chief couplings are given whole. In the model, parallel spins lie 184 meV per spin above this order, with the structure held.", "In the model this order is stable against every small turn, so no spiral, canting or other order lies lower.", "In one direction its order has next to no stiffness, since its layers or chains are hardly coupled or since couplings cancel, and a lone layer or chain of such spins never quite orders. So the Monte Carlo's figure is only an estimate: the temperature at which the order spreads across the finite sample that was simulated, or across one of its layers. Whether and where the real crystal orders would depend on its anisotropy and on quantum fluctuations, which are left out.", "The response is on a k-mesh of 105 points, with a smearing of 0.05 eV.", "For Cr, Mn, Fe and Ni, r²SCAN's couplings are usually too strong (judging by Alaei et al., arXiv:2504.15764). Classical spins order too low, which partly hides that in the temperature."]}, "run_times": {"this_property": ["r²SCAN single point (20 atoms, 48 k-points, spin-polarised, light settings): 26 s on 4 vCPUs (AMD EPYC).", "r²SCAN single point with exchange couplings (20 atoms, 105 k-points, spin-polarised): 13 min on 16 vCPUs (Intel Xeon).", "UppASD, classical Heisenberg Monte Carlo temperature scan with the model's ground state and spin waves (4 spins and 278 couplings per cell, supercells of some thousands of spins): 1.8 min on 2 vCPUs (AMD EPYC).", "Together these used 3.6 vCPU-hours."]}}